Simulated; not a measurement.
{"title": "Si dissolved in NbAl₃", "series": ["Guests in NbAl₃, on the Al site", "Guests in NbAl₃, on the Nb site", "Si in intermetallic compounds, on a host atom's site"], "method": "Plane-wave PAW DFT in our DFT code, in a neutral periodic cell of the ideal crystal, of fixed size, at 0 K, with no zero-point energy or spin–orbit coupling. The learned potential PET-OMat-S 1.0 proposed starting structures, and gives none of the values. r²SCAN relaxed them with quicker settings: a 2×2×2 k-mesh, a smearing of 0.2 eV, coarser grids, larger cores for a host's late metals, and plane waves that fade out around 390 eV. r²SCAN's energies are single points at those structures, on a 6×6×5 mesh (interpolated from a coarser one) with that cutoff at 390 eV and a search for lower electronic and magnetic states, and are extrapolated from a smearing of 0.1 eV to none. PBEsol, RPBE and optB86b-vdW gave single points on the coarse mesh, with spin only where r²SCAN has moments and with those structures stretched to each one's own lattice, and take r²SCAN's correction for the mesh.", "definitions": "A solution energy is that of putting one guest atom in the crystal, and is positive where that costs energy. The guest comes from diamond-cubic Si. A removed host atom goes to a reservoir at either of two limits. Each is where the host meets that pure element (body-centred cubic Nb; face-centred cubic Al) or, if that comes first, where the other element's vacancies cost nothing. Each method has its own limits, which are named as in r²SCAN. These are outer bounds, which ignore antisites, the host's other compounds and any that the guest would form. A relaxation volume is by how much the defect would swell the crystal at a fixed shape (which the bulk modulus also assumes), from the cell's pressure. The strain energy is roughly what that swelling would take off the solution energy, and hasn't been taken off. A route's highest saddle includes the making of any vacancy, and so is its activation energy in equilibrium, along its easiest direction. Routes and sites that aren't listed aren't compared, and may be lower.", "known_errors": "These solution energies haven't been checked against measurements. In compounds, activation energies were on average 51% off the measured ones, and 9 of 10 were too high. That misses our mark for the values. In tests, a final mesh 1.6 times as dense moved 9 solution energies by 0.03 eV on average (0.9% of their size, and 0.06 eV at most). Cells of twice the size moved 15 solution energies by 0.05 eV on average (1.4% of their size, and 0.19 eV at most). VASP in our DFT code's place moved 9 solution energies by 0.01 eV on average (0.3% of their size, and 0.03 eV at most).", "host": {"name": "NbAl₃", "structure": "TiAl₃ type", "space_group": "I4/mmm (139)", "r²SCAN lattice constants, Å": [3.835, 3.835, 8.579], "r²SCAN bulk modulus, GPa": 136, "supercell": "108 sites, at least 11.5 Å from their images", "formation energy, eV per atom": {"r²SCAN": -0.48, "PBEsol": -0.42, "RPBE": -0.42, "optB86b-vdW": -0.42}, "r²SCAN mean Bader charges, e": {"Nb": -0.58, "Al": 0.19}, "r²SCAN chemical potentials, in eV from the pure elements'": {"Nb-rich": {"Nb": 0.0, "Al": -0.64}, "Al-rich": {"Nb": -1.93, "Al": 0.0}}}, "sites": {"on the Nb site": {"solution energy, eV": {"against pure Nb": {"r²SCAN": 4.51, "PBEsol": 3.75, "RPBE": 3.76, "optB86b-vdW": 3.82}, "Nb-rich": {"r²SCAN": 4.51, "PBEsol": 3.75, "RPBE": 3.76, "optB86b-vdW": 3.82}, "Al-rich": {"r²SCAN": 2.58, "PBEsol": 2.05, "RPBE": 2.09, "optB86b-vdW": 2.14}}, "agreement": "r²SCAN, PBEsol, RPBE and optB86b-vdW put its value against pure Nb from 3.75 to 4.51 eV, a spread of 17% of r²SCAN's value.", "in r²SCAN": {"guest's nearest atoms' distances, Å": {"Al": [2.57, 2.57, 2.57, 2.57, 2.68, 2.68, 2.68, 2.68, 3.32, 3.32, 3.32, 3.32]}, "guest's Bader charge, e": -2.42, "guest's Bader volume, Å³": 26.2, "guest's moment, μB": 0.0, "relaxation volume, Å³": 4.8, "those distances in the perfect crystal, Å": {"Al": [2.71, 2.71, 2.71, 2.71, 2.88, 2.88, 2.88, 2.88, 2.88, 2.88, 2.88, 2.88]}, "guest's distance from the site, Å": 0.53, "largest move of a host atom, Å": 0.08, "strain energy of the fixed cell, eV": 0.01, "atoms around the guest (x y z from it, Å)": "Al 1.97 0.00 1.65; Al 0.00 1.97 1.65; Al 0.00 -1.97 1.65; Al -1.97 0.00 1.65; Al 1.86 -1.86 -0.54; Al -1.86 -1.86 -0.54; Al 1.86 1.86 -0.54; Al -1.86 1.86 -0.54; Al 1.95 0.00 -2.68; Al 0.00 -1.95 -2.68; Al 0.00 1.95 -2.68; Al -1.95 0.00 -2.68"}}, "on the Al site": {"solution energy, eV": {"against pure Al": {"r²SCAN": 0.26, "PBEsol": 0.04, "RPBE": 0.25, "optB86b-vdW": 0.2}, "Nb-rich": {"r²SCAN": -0.38, "PBEsol": -0.53, "RPBE": -0.31, "optB86b-vdW": -0.36}, "Al-rich": {"r²SCAN": 0.26, "PBEsol": 0.04, "RPBE": 0.25, "optB86b-vdW": 0.2}}, "agreement": "r²SCAN, PBEsol, RPBE and optB86b-vdW put its value against pure Al from 0.04 to 0.26 eV, a spread of 85% of r²SCAN's value.", "in r²SCAN": {"guest's nearest atoms' distances, Å": {"Al": [2.7, 2.7, 2.7, 2.7, 2.91, 2.92, 2.92, 2.92], "Nb": [2.83, 2.83, 2.83, 2.83]}, "guest's Bader charge, e": -1.5, "guest's Bader volume, Å³": 21.5, "guest's moment, μB": 0.0, "relaxation volume, Å³": -3.6, "those distances in the perfect crystal, Å": {"Al": [2.71, 2.71, 2.71, 2.71, 2.88, 2.88, 2.88, 2.88], "Nb": [2.88, 2.88, 2.88, 2.88]}, "guest's distance from the site, Å": 0.0, "largest move of a host atom, Å": 0.05, "strain energy of the fixed cell, eV": 0.0, "atoms around the guest (x y z from it, Å)": "Al 1.91 1.91 0.00; Al -1.91 1.91 0.00; Al -1.91 -1.91 0.00; Al 1.91 -1.91 0.00; Nb -1.88 0.00 -2.11; Nb 0.00 1.88 2.11; Nb 1.88 0.00 -2.11; Nb 0.00 -1.88 2.11; Al 0.00 1.93 -2.18; Al 0.00 -1.94 -2.18; Al 1.94 0.00 2.18; Al -1.94 0.00 2.18", "each Wyckoff site's energy over the lowest, with the quicker settings, eV": [["2b", 0.04], ["4d", 0.0]]}}}, "compared": {"Nb-rich": {"lowest of these sites": {"r²SCAN": "Al site", "PBEsol": "Al site", "RPBE": "Al site", "optB86b-vdW": "Al site"}, "each route's highest saddle over the guest on its lowest site, eV": {"by Al vacancies": {"r²SCAN": 2.71, "PBEsol": 2.49, "RPBE": 2.27, "optB86b-vdW": 2.35}}}, "Al-rich": {"lowest of these sites": {"r²SCAN": "Al site", "PBEsol": "Al site", "RPBE": "Al site", "optB86b-vdW": "Al site"}, "each route's highest saddle over the guest on its lowest site, eV": {"by Al vacancies": {"r²SCAN": 3.35, "PBEsol": 3.06, "RPBE": 2.83, "optB86b-vdW": 2.91}}}}, "run_times": ["r²SCAN relaxation of the perfect supercell, in our DFT code (108 atoms): 38 s on 16 vCPUs (AMD EPYC).", "r²SCAN single points at the full cutoff, on the fine mesh with a search for lower electronic states, and on the coarse mesh, in our DFT code, 3 runs (108 atoms): 24 to 27 s each on one H100.", "single points in PBEsol, RPBE, optB86b-vdW, in our DFT code, 3 runs (108 atoms): 9 to 13 s each on one H100.", "relaxations of a reference crystal or molecule in each functional, in our DFT code, 8 runs (1 to 8 atoms): 5 to 50 s each on 8 vCPUs (AMD EPYC, Intel Xeon).", "a search for single sites' forms with the learned potential PET-OMat-S 1.0, which only proposes structures, 2 runs (108 atoms): 56 to 82 s each on 4 vCPUs (AMD EPYC).", "r²SCAN relaxations of one site, in our DFT code, 2 runs (108 atoms): 78 to 123 s each on 8 vCPUs (AMD EPYC 9755)."]}